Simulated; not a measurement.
{"formula": "LiBiMnCl6", "space_group": "P-31c", "property": "effective masses", "method": {"name": "r²SCAN+U+rVV10 without spin–orbit coupling or phonons, as the bare bands' conductivity masses, averaged over each edge's carriers at 300 K", "program": "The DFT code and BoltzTraP2 26.3.1"}, "notes": ["A carrier's mass is the harmonic mean over directions.", "The distance to the next band is the least at one k-point, among the states within 0.1 eV of the edge.", "Spin–orbit coupling on its heavy atoms can change the masses markedly.", "The moments are held in their order, which a real crystal may have lost at 300 K. Another order, even of nearly the same energy, can halve or double a heavy mass.", "Values are capped at 50 mₑ. A heavier mass is only rough, and the interpolation's noise can make it far too light.", "These masses can depend strongly on the U, and with the same U two codes differed by a quarter in one of our tests. Real carriers in such a crystal may hop as small polarons, which are left out.", "The remaining notes are on the crystal's structure and ground state.", "In our tests on five chlorides and bromides, the gap in r²SCAN with a U was up to 1.5 eV too narrow.", "With spin–orbit coupling a gap in r²SCAN+U+rVV10 is usually too narrow, so it needn't be nearer the real one than the gap without.", "r²SCAN+U+rVV10 can choose the wrong magnetic order, or give one to a crystal that really has none."], "caution": "Some of these results are doubtful; see the notes after them.", "values": {"electron_mass_mₑ": 1.4, "electron_masses_by_direction_mₑ": {"in the ab plane": 0.97, "along c": "over 50"}, "electron_density_of_states_mass_mₑ": 2.0, "effective_density_of_conduction_states_at_300_K_per_cm3": 7.3e+19, "conduction_bottom_at": "A", "distance_to_the_next_conduction_band_of_its_spin_eV": 0.03, "hole_mass_mₑ": 7.3, "hole_masses_by_direction_mₑ": {"in the ab plane": 8.5, "along c": 5.6}, "hole_density_of_states_mass_mₑ": 15, "effective_density_of_valence_states_at_300_K_per_cm3": 1.5e+21, "valence_top_at": "M", "distance_to_the_next_valence_band_of_its_spin_eV": 0.0}, "structure": {"cell": {"a": 6.568, "c": 11.566}, "sites": [["Li", "2b", 0, 0, 0], ["Bi", "2c", "1/3", "2/3", 0.25], ["Mn", "2d", "2/3", "1/3", 0.25], ["Cl", "12i", 0.0212, 0.3463, 0.6232]], "relaxed_in": "r²SCAN+U+rVV10 (U = 1.7 eV on Mn)", "starting_structure": "a calculated one from the Alexandria database"}, "ground_state": {"method": "r²SCAN+U+rVV10", "program": "dft", "energy_above_hull_meV_per_atom": 20, "magnetic_order": "antiferromagnetic"}, "notes_on_the_results": {"notes": ["Electrons, whose edge lies at A: 0.97 mₑ in the ab plane and 61 along c, with a harmonic mean of 1.45. Their density-of-states mass, with all bands and valleys, is 2.04 mₑ. At the edge's own wavevector, the next band of its spin lies 0.05 eV higher. Among the states within 0.1 eV of the edge, that vertical distance falls to about 0.03 eV."], "on_the_method": {"known_error": "We have no test on magnets or on bands as narrow as its holes', whose masses depend strongly on the functional and the U, and whose real carriers often hop as small polarons."}}, "run_times": {"this_property": ["r²SCAN+U+rVV10 single point with band energies, 5 runs (18 atoms, 144 k-points, spin-polarised): from 36 s (bands at 24 k-points) to 4.4 min (bands at 320 k-points) on 16 vCPUs (Intel Xeon), summing to 10 min.", "BoltzTraP2, band interpolation and Boltzmann transport (18 atoms, 16 bands, 268 irreducible k-points): 9 s on 4 vCPUs (Intel Xeon).", "Together these used 2.8 vCPU-hours."]}}